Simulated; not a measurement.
{"series": "Core levels after adsorption of SiF4 on bare silicides and aluminides", "what_changes": "the compound", "about": "These values are gathered from the members' own records, and the series may have further members that aren't given here. A pair of members is compared in the methods that have both. The methods disagree on it if two put it in opposite orders, each by more than any stated margin, and it's otherwise too close to tell if one is within that margin. Signs are counted likewise. A percentage is null where the mean size is within the margin. Agreement between methods doesn't show that they're right.", "quantities": [{"quantity": "Si 2p3/2 binding energy from the Fermi level, in eV", "methods_and_checks": ["Plane-wave PAW DFT in VASP 6.6.1, as the difference of total energies with and without a core hole, corrected on a surface for the hole's periodic images. Each functional takes the same structure, which r²SCAN+rVV10 in our DFT code relaxed, mostly from a learned potential's proposal. Each element's binding energies are tied to one measured line, so the functionals' agreement on their size shows little, and it's their changes between members that test them. The runs have a frozen core, and on our test molecules r²SCAN's 2p shifts of Al, Si, P and S were on average 6 to 7% larger than all-electron PySCF's, by up to 0.6 eV, and some metals' were off by as large a share or more. A small shift whose initial- and final-state parts nearly cancel can be off by a larger one. A member with unlike atoms of an element gives the sort that its note names. Unless the quantity names an element, that atom can be of another element from one member to the next, as the one that binds comes first. Outside metals each face has its own zero, its vacuum level, so a change of binding energy between faces includes that of their potentials, and spectra wouldn't show it as it stands. Members can differ in their site and coverage, and their own records have the known errors."], "members": [{"member": "bare C54-TiSi₂(001)", "note": "2p3/2 of Si in SiF4, bonded to 4 F, and to Si of the surface; its sort is unchecked against measurements", "r²SCAN": 102.87, "RPBE": 102.69, "PBEsol": 102.65}, {"member": "bare NiAl(110)", "note": "2p3/2 of Si in SiF4, bonded to 4 F, and to Ni of the surface; its own record has a doubt; its sort is unchecked against measurements", "r²SCAN": 102.09, "RPBE": 102.01, "PBEsol": 101.98}, {"member": "bare RuAl(110)", "note": "2p3/2 of Si in SiF4, bonded to 4 F, and to 2 Ru of the surface; its own record has a doubt; its sort is unchecked against measurements", "r²SCAN": 101.87, "RPBE": 101.79, "PBEsol": 101.76}], "agreement": {"margin": 0.1, "all methods": {"on_each_member's_sign": {"agree": 3, "disagree": 0}, "on_each_pair's_order": {"agree": 3, "disagree": 0}}, "RPBE against r²SCAN": {"on_each_member's_sign": {"agree": 3, "disagree": 0}, "on_each_pair's_order": {"agree": 3, "disagree": 0}, "mean_difference": -0.113, "mean_absolute_difference_as_percent_of_the_mean_size": 0.1, "mean_absolute_difference_in_changes_between_members_as_percent_of_their_mean_size": 10.0}, "PBEsol against r²SCAN": {"on_each_member's_sign": {"agree": 3, "disagree": 0}, "on_each_pair's_order": {"agree": 3, "disagree": 0}, "mean_difference": -0.147, "mean_absolute_difference_as_percent_of_the_mean_size": 0.1, "mean_absolute_difference_in_changes_between_members_as_percent_of_their_mean_size": 11.0}}}, {"quantity": "shift from free SiF4's Si bonded to 4 F, in eV", "methods_and_checks": ["Plane-wave PAW DFT in VASP 6.6.1, as the difference of total energies with and without a core hole, corrected on a surface for the hole's periodic images. Each functional takes the same structure, which r²SCAN+rVV10 in our DFT code relaxed, mostly from a learned potential's proposal. Each element's binding energies are tied to one measured line, so the functionals' agreement on their size shows little, and it's their changes between members that test them. The runs have a frozen core, and on our test molecules r²SCAN's 2p shifts of Al, Si, P and S were on average 6 to 7% larger than all-electron PySCF's, by up to 0.6 eV, and some metals' were off by as large a share or more. A small shift whose initial- and final-state parts nearly cancel can be off by a larger one. A member with unlike atoms of an element gives the sort that its note names. Unless the quantity names an element, that atom can be of another element from one member to the next, as the one that binds comes first. Outside metals each face has its own zero, its vacuum level, so a change of binding energy between faces includes that of their potentials, and spectra wouldn't show it as it stands. Members can differ in their site and coverage, and their own records have the known errors."], "members": [{"member": "bare C54-TiSi₂(001)", "note": "2p3/2 of Si in SiF4, bonded to 4 F, and to Si of the surface; counted from free SiF4's Si bonded to 4 F; its sort is unchecked against measurements", "r²SCAN": -5.25, "RPBE": -5.19, "PBEsol": -5.1}, {"member": "bare NiAl(110)", "note": "2p3/2 of Si in SiF4, bonded to 4 F, and to Ni of the surface; counted from free SiF4's Si bonded to 4 F; its own record has a doubt; its sort is unchecked against measurements", "r²SCAN": -4.96, "RPBE": -4.92, "PBEsol": -4.8}, {"member": "bare RuAl(110)", "note": "2p3/2 of Si in SiF4, bonded to 4 F, and to 2 Ru of the surface; counted from free SiF4's Si bonded to 4 F; its own record has a doubt; its sort is unchecked against measurements", "r²SCAN": -5.25, "RPBE": -5.17, "PBEsol": -5.04}], "agreement": {"margin": 0.1, "all methods": {"on_each_member's_sign": {"agree": 3, "disagree": 0}, "on_each_pair's_order": {"agree": 2, "disagree": 0, "too_close_to_tell": 1}}, "RPBE against r²SCAN": {"on_each_member's_sign": {"agree": 3, "disagree": 0}, "on_each_pair's_order": {"agree": 2, "disagree": 0, "too_close_to_tell": 1}, "mean_difference": 0.06, "mean_absolute_difference_as_percent_of_the_mean_size": 1.2, "mean_absolute_difference_in_changes_between_members_as_percent_of_their_mean_size": 13.8}, "PBEsol against r²SCAN": {"on_each_member's_sign": {"agree": 3, "disagree": 0}, "on_each_pair's_order": {"agree": 2, "disagree": 0, "too_close_to_tell": 1}, "mean_difference": 0.173, "mean_absolute_difference_as_percent_of_the_mean_size": 3.4, "mean_absolute_difference_in_changes_between_members_as_percent_of_their_mean_size": 20.7}}}, {"quantity": "F 1s binding energy from the Fermi level, in eV", "methods_and_checks": ["Plane-wave PAW DFT in VASP 6.6.1, as the difference of total energies with and without a core hole, corrected on a surface for the hole's periodic images. Each functional takes the same structure, which r²SCAN+rVV10 in our DFT code relaxed, mostly from a learned potential's proposal. Each element's binding energies are tied to one measured line, so the functionals' agreement on their size shows little, and it's their changes between members that test them. The runs have a frozen core, and on our test molecules r²SCAN's 2p shifts of Al, Si, P and S were on average 6 to 7% larger than all-electron PySCF's, by up to 0.6 eV, and some metals' were off by as large a share or more. A small shift whose initial- and final-state parts nearly cancel can be off by a larger one. A member with unlike atoms of an element gives the sort that its note names. Unless the quantity names an element, that atom can be of another element from one member to the next, as the one that binds comes first. Outside metals each face has its own zero, its vacuum level, so a change of binding energy between faces includes that of their potentials, and spectra wouldn't show it as it stands. Members can differ in their site and coverage, and their own records have the known errors."], "members": [{"member": "bare C54-TiSi₂(001)", "note": "1s of F in SiF4, bonded to Si, and to Ti of the surface; its sort is unchecked against measurements", "r²SCAN": 685.82, "RPBE": 685.65, "PBEsol": 685.76}, {"member": "bare NiAl(110)", "note": "1s of F in SiF4, bonded to Si, and to Al of the surface; its own record has a doubt; its sort is unchecked against measurements", "r²SCAN": 685.06, "RPBE": 684.98, "PBEsol": 685.09}, {"member": "bare RuAl(110)", "note": "1s of F in SiF4, bonded to Si, and to Al of the surface; its own record has a doubt; its sort is unchecked against measurements", "r²SCAN": 684.83, "RPBE": 684.74, "PBEsol": 684.84}], "agreement": {"margin": 0.1, "all methods": {"on_each_member's_sign": {"agree": 3, "disagree": 0}, "on_each_pair's_order": {"agree": 3, "disagree": 0}}, "RPBE against r²SCAN": {"on_each_member's_sign": {"agree": 3, "disagree": 0}, "on_each_pair's_order": {"agree": 3, "disagree": 0}, "mean_difference": -0.113, "mean_absolute_difference_as_percent_of_the_mean_size": 0.0, "mean_absolute_difference_in_changes_between_members_as_percent_of_their_mean_size": 9.1}, "PBEsol against r²SCAN": {"on_each_member's_sign": {"agree": 3, "disagree": 0}, "on_each_pair's_order": {"agree": 3, "disagree": 0}, "mean_difference": -0.00667, "mean_absolute_difference_as_percent_of_the_mean_size": 0.0, "mean_absolute_difference_in_changes_between_members_as_percent_of_their_mean_size": 9.1}}}, {"quantity": "shift from free SiF4's F bonded to Si, in eV", "methods_and_checks": ["Plane-wave PAW DFT in VASP 6.6.1, as the difference of total energies with and without a core hole, corrected on a surface for the hole's periodic images. Each functional takes the same structure, which r²SCAN+rVV10 in our DFT code relaxed, mostly from a learned potential's proposal. Each element's binding energies are tied to one measured line, so the functionals' agreement on their size shows little, and it's their changes between members that test them. The runs have a frozen core, and on our test molecules r²SCAN's 2p shifts of Al, Si, P and S were on average 6 to 7% larger than all-electron PySCF's, by up to 0.6 eV, and some metals' were off by as large a share or more. A small shift whose initial- and final-state parts nearly cancel can be off by a larger one. A member with unlike atoms of an element gives the sort that its note names. Unless the quantity names an element, that atom can be of another element from one member to the next, as the one that binds comes first. Outside metals each face has its own zero, its vacuum level, so a change of binding energy between faces includes that of their potentials, and spectra wouldn't show it as it stands. Members can differ in their site and coverage, and their own records have the known errors."], "members": [{"member": "bare C54-TiSi₂(001)", "note": "1s of F in SiF4, bonded to Si, and to Ti of the surface; counted from free SiF4's F bonded to Si; its sort is unchecked against measurements", "r²SCAN": -4.99, "RPBE": -5.03, "PBEsol": -4.93}, {"member": "bare NiAl(110)", "note": "1s of F in SiF4, bonded to Si, and to Al of the surface; counted from free SiF4's F bonded to Si; its own record has a doubt; its sort is unchecked against measurements", "r²SCAN": -4.68, "RPBE": -4.75, "PBEsol": -4.63}, {"member": "bare RuAl(110)", "note": "1s of F in SiF4, bonded to Si, and to Al of the surface; counted from free SiF4's F bonded to Si; its own record has a doubt; its sort is unchecked against measurements", "r²SCAN": -5.0, "RPBE": -5.02, "PBEsol": -4.89}], "agreement": {"margin": 0.1, "all methods": {"on_each_member's_sign": {"agree": 3, "disagree": 0}, "on_each_pair's_order": {"agree": 2, "disagree": 0, "too_close_to_tell": 1}}, "RPBE against r²SCAN": {"on_each_member's_sign": {"agree": 3, "disagree": 0}, "on_each_pair's_order": {"agree": 2, "disagree": 0, "too_close_to_tell": 1}, "mean_difference": -0.0433, "mean_absolute_difference_as_percent_of_the_mean_size": 0.9, "mean_absolute_difference_in_changes_between_members_as_percent_of_their_mean_size": 15.6}, "PBEsol against r²SCAN": {"on_each_member's_sign": {"agree": 3, "disagree": 0}, "on_each_pair's_order": {"agree": 2, "disagree": 0, "too_close_to_tell": 1}, "mean_difference": 0.0733, "mean_absolute_difference_as_percent_of_the_mean_size": 1.5, "mean_absolute_difference_in_changes_between_members_as_percent_of_their_mean_size": 18.8}}}, {"quantity": "shift from the substrate's own line, of a surface atom that the species has changed, in eV", "methods_and_checks": ["Plane-wave PAW DFT in VASP 6.6.1, as the difference of total energies with and without a core hole, corrected on a surface for the hole's periodic images. Each functional takes the same structure, which r²SCAN+rVV10 in our DFT code relaxed, mostly from a learned potential's proposal. Each element's binding energies are tied to one measured line, so the functionals' agreement on their size shows little, and it's their changes between members that test them. The runs have a frozen core, and on our test molecules r²SCAN's 2p shifts of Al, Si, P and S were on average 6 to 7% larger than all-electron PySCF's, by up to 0.6 eV, and some metals' were off by as large a share or more. A small shift whose initial- and final-state parts nearly cancel can be off by a larger one. A member with unlike atoms of an element gives the sort that its note names. Unless the quantity names an element, that atom can be of another element from one member to the next, as the one that binds comes first. Outside metals each face has its own zero, its vacuum level, so a change of binding energy between faces includes that of their potentials, and spectra wouldn't show it as it stands. Members can differ in their site and coverage, and their own records have the known errors."], "members": [{"member": "bare C54-TiSi₂(001)", "note": "2p3/2 of surface Ti bonded to 7 Si, and to F of the species; its sort is unchecked against measurements", "r²SCAN": 0.77, "RPBE": 0.72, "PBEsol": 0.73}, {"member": "bare NiAl(110)", "note": "2p3/2 of surface Ni bonded to 6 Al and 4 Ni, and to Si of the species; its own record has a doubt; its sort is unchecked against measurements", "r²SCAN": 0.49, "RPBE": 0.44, "PBEsol": 0.42}, {"member": "bare RuAl(110)", "note": "3d5/2 of surface Ru bonded to 6 Al and 4 Ru, and to F and Si of the species; its own record has a doubt; its sort is unchecked against measurements", "r²SCAN": -0.1, "RPBE": -0.11, "PBEsol": -0.08}], "agreement": {"margin": 0.1, "all methods": {"on_each_member's_sign": {"agree": 2, "disagree": 0, "too_close_to_tell": 1}, "on_each_pair's_order": {"agree": 3, "disagree": 0}}, "RPBE against r²SCAN": {"on_each_member's_sign": {"agree": 2, "disagree": 0, "too_close_to_tell": 1}, "on_each_pair's_order": {"agree": 3, "disagree": 0}, "mean_difference": -0.0367, "mean_absolute_difference_as_percent_of_the_mean_size": 8.1, "mean_absolute_difference_in_changes_between_members_as_percent_of_their_mean_size": 4.6}, "PBEsol against r²SCAN": {"on_each_member's_sign": {"agree": 2, "disagree": 0, "too_close_to_tell": 1}, "on_each_pair's_order": {"agree": 3, "disagree": 0}, "mean_difference": -0.03, "mean_absolute_difference_as_percent_of_the_mean_size": 9.6, "mean_absolute_difference_in_changes_between_members_as_percent_of_their_mean_size": 10.3}}}]}